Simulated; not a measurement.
{"formula": "Ti4C2O", "space_group": "C2/m", "property": "orbital make-up of the electronic states", "method": {"name": "r²SCAN, with Löwdin's projections of the states", "program": "our DFT code", "known_error": "In our tests on 61 crystals, our DFT code and VASP agreed within 0.05 eV on a centre and 1 point on a share nine times in ten, but another choice of orbitals often changes a share by 10 to 60% of itself, and typically moves a centre by 0.1 eV, or by 0.3 for an early metal's d and 0.7 for a metal's p."}, "notes": ["Our DFT code projects the states on free atoms' orbitals, made orthogonal by Löwdin's method, and our own script averages over energy, so counts and shares are approximate.", "A shell's centre is the mean energy of the middle 80% of its filled states, over all its element's atoms, and its marks are the means around their 10% and 90% points. Its count includes its share of the bonds, so a formally empty shell has one too.", "What a shell has below the lowest energy that is counted, as in the 2s bands of N, O and F, is left out, so its count can be short.", "Energies are from the Fermi level, and states are counted down to −12 eV. A shell may have gaps between its marks, so its centre is a mean and needn't be a level. Weight in a distant band can pull a mark far out, and the centre too.", "Densities of states are of both spins, and are converged to about 5%, except beside narrow peaks and in dips. Those at the Fermi level are averaged over about 0.1 eV, so beside a steep edge they take in its tail.", "The rest of the states lies in shells that aren't named, such as most elements' outer s, or in no orbital, as between the atoms. Most metals' empty p shells aren't projected on, so their neighbours' counts and shares take in part of that weight."], "structure": {"cell": {"a": 11.263, "b": 3.018, "c": 5.233, "beta": 116.96}, "sites": [["Ti", "4i", 0.1309, 0, 0.8105], ["Ti", "4i", 0.3651, 0, 0.7045], ["C", "4i", 0.2615, 0, 0.2608], ["O", "2a", 0, 0, 0]], "relaxed_in": "r²SCAN", "starting_structure": "a calculated one from the Alexandria database"}, "values": {"filled_shells": {"Ti 3d": {"electrons_per_atom": 2.8, "centre_eV": -2.74, "lower_mark_eV": -7.6, "upper_mark_eV": -0.6}, "C 2p": {"electrons_per_atom": 3.3, "centre_eV": -3.74, "lower_mark_eV": -5.2, "upper_mark_eV": -2.6}, "O 2p": {"electrons_per_atom": 4.9, "centre_eV": -6.97, "lower_mark_eV": -7.6, "upper_mark_eV": -4.9}}, "states_at_the_fermi_level_per_eV_per_atom": 0.41, "mean_states_per_eV_per_atom_in_ranges_from_the_fermi_level": {"−1.5 to 0 eV": 0.51, "−0.3 to 0 eV": 0.25, "0 to 0.3 eV": 0.48, "0 to 1.5 eV": 0.6}, "shares_at_the_fermi_level_percent": {"Ti 3d": 88, "C 2p": 3, "O 2p": 2, "the rest": 6}, "states_at_the_fermi_level_per_eV_per_atom_of_its_element": {"Ti 3d": 0.64, "C 2p": 0.049, "O 2p": 0.051}}, "ground_state": {"method": "r²SCAN", "program": "our DFT code", "energy_above_hull_meV_per_atom": 87, "magnetic_order": "none"}, "notes_on_the_results": {"notes": ["Within 1.5 eV of the Fermi level the density of states, per eV and atom and averaged over about 0.1 eV, is highest (0.96) at −1.25 eV. It stays above half of that from −1.53 to −0.73 eV, which reaches beyond those 1.5 eV. Within 1.5 eV of the Fermi level it is lowest (0.21) at −0.20 eV."]}, "run_times": {"this_property": ["Our DFT code, r²SCAN single point with density of states (7 atoms, 1,152 k-points, 7,406-point k-mesh for the density of states): 37 s on 16 vCPUs (AMD EPYC)."]}}